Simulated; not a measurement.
{"title": "A matched pair for the selective deposition of P-doped Si: PH₂(tBu), with no inhibitor, on bare Si and on SiOCH", "precursor": "PH₂(tBu) [(tert-butyl)phosphine]", "series": ["Selective deposition: each precursor, with no inhibitor, on two surfaces. The first is bare Si(100), with buckled dimers (p(2×2)), and the second is methylated amorphous SiO₂ (a model of SiOCH), with 2.8 Si–CH₃ and 1.4 OH per nm²", "Selective deposition: PH₂(tBu) [(tert-butyl)phosphine], with no inhibitor, on two surfaces. The first is bare Si(100), with buckled dimers (p(2×2)), and the second is each member in turn"], "method": "Plane-wave PAW DFT, on periodic slabs. Learned potentials quenched any glass and proposed the poses and paths, and r²SCAN+rVV10 refined the lowest, so it gives the structures, bond lengths and charges. The other functionals' energies are single points on those structures, with hybrids only where the slab has a gap. A lower pose or path may exist, and only a few sorts of first reaction were searched.", "known_errors": "Such calculations failed our test of whether they predict a measured selectivity. A kinetic rule, which we fixed beforehand, turned their energies into a call of growth on one surface, on the other, or with no selectivity. It was right for 22 of 50 published cases (44%), where always saying “no selectivity” is right for 25. Of the 25 selective cases it got 6 and had 3 backwards, and it called 9 of the other 25 selective. Where all the functionals agreed it was right for 19 of 38. On 24 further cases it got 11, as does that same guess. This tests the slabs, the energies and that rule together, and says nothing of any one energy's accuracy. The simpler comparisons of rates that are given here weren't tested themselves, and neither they nor the methods' agreement should be read as a forecast of whether or where a film grows. Each surface is one small, ideal patch, which is taken to stay as it is. A rate is that of the most reactive site that was found, however scarce, so a face with few such sites can seem as reactive as one with many. Steps, grain boundaries, dirt, later reactions, the precursor's decomposition in the gas and the growth of nuclei are left out, so a ratio of first steps' rates isn't a film's selectivity. This method's transition states missed our check against measurements: r²SCAN+rVV10 put 18 of 19, mostly of small molecules on silicon and metals, lower against the gas than experiments do, and was off by 0.38 eV on average (76% of their mean size, or 3.7 decades in a rate at 250 °C), and rev-vdW-DF2 by 0.30 eV (59%). A second check judged r²SCAN+rVV10's mean errors by pass marks that we fixed beforehand. Its measurements are mostly of small molecules, and its desorptions mostly of weakly bound ones, near 200 K. The 55 free-energy barriers to desorption from metals were 22% off, mostly too high, which passes, but is no better than guessing one value for all (rev-vdW-DF2 was 30% off, mostly too low, and misses). Without Au and Ag r²SCAN+rVV10's error is 32%, which would miss. The 31 on bare oxides and graphite were 18% off, which passes (rev-vdW-DF2 was 29% off, and misses). The 20 prefactors of desorption were 1.5 decades off, mostly too high, which only just passes, but is no better than guessing one value for all. The 16 free-energy barriers to a first reaction on metals were 26% off, mostly too low, which misses (rev-vdW-DF2 was 26% off, mostly too low, and misses). The 14 free-energy barriers to a layer's decomposition on metals were 51% off, mostly too high, which misses, and is no better than guessing one value for all (rev-vdW-DF2 was 50% off, and misses). The worst was four times too high, in a perfect layer that left its fragments no free site, and 3 more layers gave no value. The 10 chances that a precursor reacts at a collision were 4.2 decades off, too high in 8, which misses, and is no better than guessing one value for all (rev-vdW-DF2 was 4.0 decades off, too high in 8, and misses). About half of those references are our estimates from the dose that saturates a face, whereas the calculation is for its best site. The 12 chances that H₂ or CH₄ reacts at a collision with a metal were 1.6 decades off, too high in 12, which passes (rev-vdW-DF2 was 1.0 decades off, too high in 10, and passes). The 43 full layers' densities were 27% off, which misses. On metals the outcome was right for 42 of 43 molecules that react on heating, and 18 of 27 that leave whole, which misses. Another 5 of its slowest cases hadn't ended. No rate was checked for a precursor of Mo, Ru or Hf, on a native oxide, or for any precursor on a layer. The SiOCH slab may not be in its lowest form. ", "definitions": "Energies are electronic ones, in eV, with no zero-point term. A binding energy, a top and a reaction energy count from the surface and the molecule apart, and are negative where they lie lower. A reaction's top is its highest saddle, or what stands in for one, and its products may lie higher still. Its barrier is that top above the whole molecule's bound state, as it's given. No barrier was searched between that state and the gas or a path's start, so the desorption barrier is taken as the binding's size. A reaction's values are those of the site where its path was followed, and its product may lie lower at another. A table of the fastest reaction's rates takes each method's own fastest at each temperature. A star marks what is bound to the surface, and ·H a molecule or ligand that has taken up a hydrogen.", "rates": {"about": "Rates are by transition-state theory, from each named method's energies on r²SCAN+rVV10's structures, with a value for each temperature. The spread is the range of the methods' logarithms. rev-vdW-DF2 and optB88-vdW are close kin, so their agreement shows little. Gases are ideal, with their translation, rigid rotation, symmetry number and spin. Calculated vibrations are r²SCAN+rVV10's harmonic ones, of the whole molecule and of the surface's light atoms that it engages. A small imaginary one counts as real, and any under 50 cm⁻¹ is raised to that. Estimated vibrations come from a rule of ours, which turns a gas's rigid motions into soft vibrations and is fitted to calculated ones, so their prefactors are only typical ones. On 919 calculated states, most of them outside that fit, it misses the free energy's thermal part by 12% on average (about 13-fold in a rate at 280 °C), and by far more with bulky ligands, so it's shifted to match a like calculated state where there is one. Every site is taken to cover 0.2 nm², to match the calculated one, to ignore its neighbours and to trap each molecule that strikes it while it's empty. Desorption follows from that by detailed balance. “At once” marks a constant over kT/h, about 10¹³ s⁻¹, where this theory fails and no spread is given. A reaction's rate is how fast an unreacted site is converted for good, if that were its only reaction. A product can fall back until its by-product leaves, or until a further step uses it up, which is assumed to take a second. Only the time that a site spends unreacted is counted, so a rate can exceed that step's. The rate includes the wait for a molecule, so it can't exceed the collisions, and methods that all reach that limit may still differ on the barrier. Tunnelling, other conformers and a weakly bound molecule's free gliding are left out, so the spread isn't the whole error. These are single steps on an ideal face, and not rates of growth.", "celsius": [400, 500, 600], "pressures_Pa": {"precursor": 10}}, "surfaces": {"bare Si": {"is": "bare Si(100), with buckled dimers (p(2×2))", "note": "The p(2×2) buckling stands in for the real face's closely related c(4×2).", "slab's_band_edges_from_the_vacuum_eV": {"r²SCAN+rVV10": {"highest_filled": -5.35, "lowest_empty": -4.9}, "HSE06-D3(BJ)": {"highest_filled": -5.51, "lowest_empty": -4.7}}}, "SiOCH": {"is": "methylated amorphous SiO₂ (a model of SiOCH), with 2.8 Si–CH₃ and 1.4 OH per nm²", "note": "This is one patch of 1.5 nm² of one glass, whose sites differ from each other and from other patches'. It has strained small rings, and hollows about 5 Å deep. Its methyls are all on top, where a real low-k film also has them inside, and often pores.", "slab's_band_edges_from_the_vacuum_eV": {"r²SCAN+rVV10": {"highest_filled": -7.73, "lowest_empty": -1.43}, "HSE06-D3(BJ)": {"highest_filled": -8.57, "lowest_empty": -1.24}}}}, "precursor_on_the_clean_surfaces": {"bare Si": {"cell": "1.18 nm², 72 atoms before the gas, 2×2 k-points and 510 eV", "doubts": ["Scissions were searched for within a row of dimers. One across the trough between two rows is given only if a pose fell that way, and its top might be lower, as one molecule's was by 0.25 eV."], "whole_molecule": {"held_by": "1 bond between its P and the face's Si", "shortest_distances_Å": {"its P to the face's Si": 2.29}, "binding_energy_eV": {"r²SCAN+rVV10": -1.79, "rev-vdW-DF2": -1.61, "optB88-vdW": -1.69, "HSE06-D3(BJ)": -2.0, "spread": "0.39 eV (22%)"}, "vibrations": "calculated", "desorption": {"log10_rate_constant_per_second": {"r²SCAN+rVV10": [4.7, 6.3, 7.5], "rev-vdW-DF2": [6.1, 7.5, 8.6], "optB88-vdW": [5.5, 7.0, 8.1], "HSE06-D3(BJ)": [3.2, 5.0, 6.3], "spread": [2.9, 2.5, 2.3]}}}, "fastest_reaction_by_r²SCAN+rVV10_at_500_C": {"equation": "PH₂(tBu) → PH(tBu)* + H*", "doubts": ["Some of these results are doubtful; see the notes after them."], "sort": "scission of its P–H bond", "lengths_at_its_top_Å": {"P–H, parting": 1.76, "P–Si, forming": 2.26, "H–Si, forming": 1.82}, "barrier_eV": {"r²SCAN+rVV10": 0.53, "rev-vdW-DF2": 0.49, "optB88-vdW": 0.53, "HSE06-D3(BJ)": 0.66, "spread": "0.17 eV (32%)"}, "top_eV": {"r²SCAN+rVV10": -1.27, "rev-vdW-DF2": -1.11, "optB88-vdW": -1.16, "HSE06-D3(BJ)": -1.34, "spread": "0.23 eV (18%)"}, "reaction_energy_eV": {"r²SCAN+rVV10": -2.37, "rev-vdW-DF2": -1.96, "optB88-vdW": -2.12, "HSE06-D3(BJ)": -2.4, "spread": "0.44 eV (19%)"}, "vibrations": "calculated", "notes_on_the_results": {"doubts": ["By r²SCAN+rVV10 at 500 °C its product mostly falls back, so its rate rests on the assumed further step, and would be higher if that is quicker.", "Its reaction energy is that of a lower form of the product, to which no way was calculated."]}}, "other_reactions": [{"equation": "PH₂(tBu) → PH₂* + tBu*", "doubts": ["Some of these results are doubtful; see the notes after them."], "r²SCAN+rVV10": {"top_eV": -0.23, "reaction_energy_eV": -2.92}, "notes_on_the_results": {"doubts": ["Its saddle is that of one stage of the reaction, and wasn't joined to the reactants and the product, so a higher one may lie on the way."]}}]}, "SiOCH": {"cell": "1.45 nm², 109 atoms before the gas, 1×1 k-points and 540 eV", "whole_molecule": {"held_by": "1 hydrogen bond between its P and the face's H", "shortest_distances_Å": {"its P to the face's H": 2.28}, "bader_charge_of_the_bound_molecule_e": 0.07, "binding_energy_eV": {"r²SCAN+rVV10": -0.66, "rev-vdW-DF2": -0.62, "optB88-vdW": -0.82, "HSE06-D3(BJ)": -0.77, "ωB97M-V": -0.68, "spread": "0.20 eV (30%)"}, "vibrations": "calculated", "desorption": {"log10_rate_constant_per_second": {"r²SCAN+rVV10": [12.6, 13.0, "at once"], "rev-vdW-DF2": [12.8, "at once", "at once"], "optB88-vdW": [11.4, 12.0, 12.5], "HSE06-D3(BJ)": [11.7, 12.3, 12.8], "ωB97M-V": [12.5, 13.0, "at once"], "spread": [1.4, null, null]}}}, "fastest_reaction_by_r²SCAN+rVV10_at_500_C": {"equation": "O–H* + PH₂(tBu) → O–PH(tBu)* + H₂", "sort": "exchange of its H with the face's O–H", "lengths_at_its_top_Å": {"O–H, parting": 1.23, "P–H, parting": 1.77, "H–H, forming": 0.99, "P–O, forming": 2.07}, "barrier_eV": {"r²SCAN+rVV10": 2.88, "rev-vdW-DF2": 2.72, "optB88-vdW": 2.76, "HSE06-D3(BJ)": 2.98, "ωB97M-V": 3.04, "spread": "0.32 eV (11%)"}, "top_eV": {"r²SCAN+rVV10": 2.21, "rev-vdW-DF2": 2.09, "optB88-vdW": 1.94, "HSE06-D3(BJ)": 2.21, "ωB97M-V": 2.36, "spread": "0.42 eV (19%)"}, "reaction_energy_with_the_by_product_in_the_gas_eV": {"r²SCAN+rVV10": -0.23, "rev-vdW-DF2": -0.24, "optB88-vdW": -0.43, "HSE06-D3(BJ)": -0.25, "ωB97M-V": -0.28, "spread": "0.20 eV (87%)"}, "desorption_barrier_of_the_by_product_eV": {"r²SCAN+rVV10": 0.03, "rev-vdW-DF2": 0.05, "optB88-vdW": 0.09, "HSE06-D3(BJ)": 0.07, "ωB97M-V": 0.06, "spread": "0.06 eV"}, "vibrations": "calculated and estimated"}, "other_reactions": [{"equation": "O–H* + PH₂(tBu) → O–PH₂* + isobutane", "r²SCAN+rVV10": {"reaction_energy_with_the_by_product_in_the_gas_eV": -0.32}, "notes_on_the_results": {"doubts": ["No path was found."]}}, {"equation": "PH₂(tBu) → C₄H₁₀P* + H*, by P–H scission, with the H going to the face's O, opening one of the face's Si–O bonds", "r²SCAN+rVV10": {"top_eV": 2.32, "reaction_energy_eV": 1.59}, "notes_on_the_results": {"doubts": ["At 500 °C its product mostly falls back."]}}]}}, "comparison": {"about": "These are calculated steps on ideal slabs, and no forecast of whether or where a film grows, even where the methods agree. A rule that we built on such steps called 22 of 50 published cases of selective deposition rightly (44%), where always saying “no selectivity” gets 25. What follows comes from the same states as the rates above. The precursor's uptake is how often an empty site gains it for at least a second. Where the bound molecule stays that long, every collision is assumed to count, less any that a calculated saddle before that state turns back. Otherwise it's the collisions times the chance of its likeliest reaction that leaves its central atom there. It has a range where a product can fall back or carry that atom off, or where the whole molecule, if it ignored its neighbours, would fill most sites but leaves within a second, as the further step that uses that state up takes a second or no time. Where r²SCAN+rVV10 has a by-product leave within that second, its calculated exit is the further step, and gives no range.", "log10_of_the_precursor's_uptake_on_bare Si_over_that_on_SiOCH": {"r²SCAN+rVV10": [21.9, "17.7 to 20.2", "15.0 to 18.4"], "rev-vdW-DF2": ["18.2 to 21.5", "15.6 to 19.4", "13.9 to 17.7"], "optB88-vdW": ["18.3 to 20.4", "15.1 to 18.4", "13.5 to 16.9"], "HSE06-D3(BJ)": [22.1, "17.9 to 20.1", "14.9 to 18.4"], "spread": [3.9, 2.8, 1.5]}, "at_500_C": "By r²SCAN+rVV10, on bare Si the precursor is taken up by reacting (PH₂(tBu) → PH(tBu)* + H*), at about 10^2 s⁻¹, or at about 10^4 s⁻¹ if that product, which can fall back, is used up at once. On bare Si that reaction may have an easier way than the one that is given, so the rate may be too low. On SiOCH the precursor is taken up by reacting (O–H* + PH₂(tBu) → O–PH(tBu)* + H₂), at under 10^-10 s⁻¹. On SiOCH a reaction whose path wasn't found could be faster. Its calculated uptake is at least tenfold faster on bare Si by all 4 methods."}, "run_times": {"about": "Measured hours of all the calculations that this pair draws on, most of which other records share. A card is a GPU.", "programs": ["dft", "dft", "PET-MAD-S 1.6.0", "simple-dftd3 1.7"], "r²SCAN+rVV10": {"core_hours": 124.42}, "rev-vdW-DF2": {"core_hours": 7.2}, "optB88-vdW": {"core_hours": 7.62}, "HSE06-D3(BJ)": {"core_hours": 27.76}, "ωB97M-V": {"core_hours": 37.66, "card_hours": 0.01}, "searches, and other runs": {"core_hours": 142.09, "card_hours": 0.13}}}